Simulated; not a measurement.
{"formula": "Fr2AgAmI6", "space_group": "Fm-3m", "property": "plasma frequency and Fermi velocity", "method": {"name": "r²SCAN+rVV10", "program": "The DFT code and BoltzTraP2 26.3.1", "known_error": "In our tests on 28 metals, its plasma frequencies missed the measured ones by 13% in the median and were mostly too high, most of all in the magnets Fe and FeSn, at 1.7 and 2.6 times the measured."}, "notes": ["BoltzTraP2 interpolated the bands from 29 irreducible k-points. The sums over the Fermi surface are at 300 K, without spin–orbit coupling. The plasma frequency is Drude's, unscreened. All electrons are taken to have one mean free path λ, which isn't calculated. Correlations that make electrons heavier are left out.", "In reality an actinide's 5f bands are much changed by spin–orbit coupling and by correlation, which are left out, so these figures are only a rough guide wherever those bands reach the Fermi level.", "These are the figures of the magnetic order that is given, and can change much with that order.", "The remaining notes are on the crystal's structure and ground state.", "Nearly all the compounds of Am and Fr from which the hull is built are copies of like elements' compounds, so a missing competing phase is likelier than usual.", "A partly filled 5f shell has several states in r²SCAN, and a calculation can end in one that is up to 0.1 eV per atom above the lowest, with another gap and another ranking of the magnetic orders. In our tests, r²SCAN's volumes for metals with moments on americium ran from 4 to 15% too large. In our tests against measurement, r²SCAN bound trivalent americium too weakly, by about 0.8 eV for each Am atom, and tetravalent by 0.4. So it can make americium divalent where it really isn't.", "The ground state's moments on americium are the spins alone, without the orbital moments that spin–orbit coupling brings. In trivalent americium, the usual kind, the orbital moment cancels the spin, so americium may really have no moment.", "DFT can miss strong correlation in the 5f bands of americium, so the real states at the Fermi level may be quite different.", "Without a U, r²SCAN+rVV10 can turn an insulating oxide or halide with moments into a metal.", "r²SCAN+rVV10 can give a metal moments that are too large, or that the real one lacks, and can choose the wrong order."], "caution": "The crystal's structure or ground state is in some doubt; see the notes after the results.", "values": {"plasma_frequency_eV": 1.26, "rms_fermi_velocity_1e5_m_per_s": 2.2, "resistivity_times_mean_free_path_1e-16_ohm_m2": 72.8, "spin_polarisation_of_current_percent": 100}, "structure": {"cell": {"a": 12.071}, "sites": [["Fr", "8c", 0.25, 0.25, 0.25], ["Ag", "4a", 0, 0, 0], ["Am", "4b", 0.5, 0.5, 0.5], ["I", "24e", 0.2457, 0, 0]], "relaxed_in": "r²SCAN+rVV10", "starting_structure": "a guess, made by putting other elements into another crystal's structure, with its cell estimated from like compounds, by learned potentials and a fit to DFT's volumes"}, "ground_state": {"method": "r²SCAN+rVV10", "program": "dft", "energy_above_hull_meV_per_atom": 6, "magnetic_order": "ferromagnetic", "kind_of_order_is_decided_in_this_method": false}, "notes_on_the_results": {"notes": ["The mean plasma frequency is 1.26 eV for the majority spin and 0.00 eV for the minority spin, which add in squares. In these sums the two spins have 0.55 and 0.00 states per eV and atom. With one relaxation time, the current's spin polarisation is 100%, in favour of the majority spin.", "The remaining notes are on the crystal's structure and ground state.", "The magnetic order is undecided, since the lowest states are too close to rank with confidence."]}, "run_times": {"this_property": ["r²SCAN+rVV10 single point with band energies, 3 runs (10 atoms, 6×6×6 k-mesh, spin-polarised): from 51 s (bands at 16 k-points) to 2.9 min (bands at 320 k-points) on 16 vCPUs (Intel Xeon), summing to 4.8 min.", "BoltzTraP2, band interpolation and Boltzmann transport, 2 runs (10 atoms, 5 bands): 2 s (16 irreducible k-points) and 2 s (29 irreducible k-points) on 4 vCPUs (AMD EPYC).", "Together these used 78 vCPU-minutes."]}}